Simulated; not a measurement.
{"material": "amorphous SiO₂/largely crystalline HfO₂ with an oxide layer of Eu, at 3.6×10¹⁴ cations/cm²", "family": "thinner and thicker dipole layers between amorphous silica and largely crystalline hafnia", "design": {"dopant": "Eu", "codopant": null, "share": 50, "cations": 4}, "added_cations_1e14_per_cm2": {"Eu": 3.63}, "method": "Learned potentials made this structure. NEP89 quenched the two films, and PET-MAD relaxed them, and then, with every mass set to 25 u, melted the middle of the stack at 5000 K, held it at 3200 K for 4.5 ps, cooled it to 1400 K in 9 ps and then to 100 K, and relaxed it. r²SCAN in VASP at 420 eV (PAW, Γ point, dipole correction) then relaxed it for up to 12 steps, towards 0.12 eV/Å. Atoms tagged 0 stayed where the potentials put them, and those tagged 2 moved as one body. A threshold shift is the vacuum step of a blank, which is the same stack with a layer of HfO₂, less this stack's. The learned potential is poor for open 4f shells, so it melted Y in place of Eu, and only the DFT relaxation tells the two apart. There Eu is trivalent, with its 4f electrons held in the core, so their levels are left out of the gap. Our DFT code has no PAW file of Eu, Gd or Yb with 4f in the core, so VASP calculated these cells. The undoped ones are our DFT code's. The blank's layer has as many cations as this one. What HSE06 adds to the blank is taken from a blank with eight. No cell was tested for whether bonds still join the silica to the hafnia.", "check_against_measurements": "At this dose the method failed its check. With La, Al and Y, mean shifts from the blank were 0.165 V off, where predicting no shift gives 0.166, though the three came out in the measured order. From the stack with no layer, which wasn't the check's zero, they were 0.05 V off. The measured values were interpolated or scaled from other doses, and the other elements and quantities are unchecked at this one. No measured shift was compared for Eu.", "limits": "There is no silicon channel, gate metal or fixed charge, and the layer was put at the interface by hand. The potentials have no explicit long-range electrostatics. PET-MAD's energies favour large dipoles more than r²SCAN's do, so it probably exaggerates differences between layers. The slab's free faces can set its gap. The melt's height is fixed by an assumed volume for each oxide, which the added thickness mostly repeats.", "note": "This is one small glass. Its step scatters from glass to glass by 0.6 to 1.2 V, depending on the layer, so only the mean of many is a prediction. A state's shares are of its weight inside VASP's PAW spheres, and another division would give other shares.", "zero_of_the_shifts": "The blank only adds HfO₂ to HfO₂, which should shift nothing, yet its vacuum step lies 0.21 ± 0.05 V from that of the stack with no layer, for an unknown cause. So the zero of these shifts is unsure by about that much, and those from the blank were mostly more negative than the measured ones.", "threshold_shift_of_all_cells_V": {"mean": -0.26, "standard_error": 0.078, "cells": 127, "mean_from_the_stack_with_no_layer": -0.049}, "r2SCAN": {"vacuum_step_hafnia_less_silica_eV": -0.772, "slab_gap_eV": 4.353, "highest_filled_state_shares": {"O": 0.94, "Si": 0.0, "Hf": 0.06, "Eu": 0.0}, "lowest_empty_state_shares": {"O": 0.16, "Si": 0.0, "Hf": 0.76, "Eu": 0.08}, "threshold_shift_V": -1.02, "largest_force_left_eV_per_angstrom": 0.113, "dopants": {"Eu": {"effective_coordination_number": 5.64, "oxygen_bond_angstrom": 2.336, "share_of_its_oxygens_on_Si": 0.33, "share_of_its_oxygens_on_Hf": 0.79}}, "Si_O_Si_bridges": 44, "oxygens_on_one_Si": 8, "O_O_bonds": 0}, "structure_from_the_learned_potentials": {"cell_angstrom": [10.5, 10.5, 28.0], "elements": "O Si O O O O O O O O O O O Si Si Si O O Si Si O O O O Si Si O Si Si O Si O Si O O O O Si O Si Si O O O Si O O O O O Si O O O O O O O Si O Si O Si O O Si Si Si Si O O O O Hf O O O Hf O O O Hf O O Hf O O Hf Hf O O Hf O O O O Hf O O O O Hf Hf O Hf O Hf Hf O Hf O O O Hf O O Hf O O Hf O O O Hf Hf O Hf O O O O Hf Hf O O Hf O O O O O Hf O O Eu O Eu O O O O Eu Eu O", "tags": "1001100011101111001100100000111001101100011111010110100111100001110011001211212221112211222111111221212222212112122211212211211122122112211122211111111111", "positions_angstrom": [[4.248, 6.418, 14.762], [8.002, 7.991, 6.064], [7.133, 3.147, 7.434], [8.001, 6.447, 9.397], [1.196, 6.948, 10.608], [8.863, 3.274, 5.527], [6.727, 7.056, 5.677], [1.797, 2.548, 8.513], [10.12, 4.309, 12.686], [5.134, 4.943, 12.972], [3.391, 7.914, 9.932], [3.029, 1.208, 6.599], [5.885, 4.702, 15.641], [5.452, 10.264, 12.305], [9.629, 3.087, 11.771], [4.674, 4.833, 14.554], [7.755, 9.486, 5.402], [6.931, 1.698, 5.178], [4.845, 4.766, 11.402], [2.691, 10.386, 13.087], [6.109, 5.636, 7.81], [7.339, 0.576, 7.538], [8.005, 3.166, 11.767], [2.779, 5.827, 8.415], [5.842, 5.8, 6.222], [6.678, 1.872, 8.305], [9.803, 2.257, 7.982], [6.895, 0.259, 5.979], [4.588, 8.906, 9.51], [1.54, 5.899, 13.669], [0.004, 5.696, 13.413], [10.271, 7.116, 8.195], [10.006, 3.238, 6.664], [10.367, 3.276, 10.324], [5.302, 3.195, 11.162], [5.298, 10.439, 5.981], [3.369, 5.328, 10.914], [6.69, 2.348, 11.293], [10.113, 4.796, 7.11], [2.876, 5.554, 6.815], [8.895, 7.682, 8.853], [7.11, 1.84, 9.822], [5.869, 5.614, 10.493], [4.969, 9.878, 10.785], [0.047, 7.923, 11.269], [2.084, 0.669, 11.798], [8.03, 8.326, 7.648], [9.94, 7.089, 12.57], [1.516, 6.285, 6.23], [4.242, 0.459, 13.226], [0.519, 0.468, 11.458], [4.183, 9.732, 8.147], [6.514, 1.022, 12.243], [0.881, 2.665, 6.015], [4.234, 6.1, 6.092], [9.416, 8.4, 10.188], [2.686, 8.81, 13.047], [0.25, 9.426, 11.914], [2.655, 6.47, 9.949], [3.01, 3.944, 6.622], [10.464, 6.344, 6.771], [6.355, 4.455, 5.407], [4.367, 0.51, 7.185], [10.107, 1.581, 12.253], [0.333, 0.735, 9.871], [6.405, 6.397, 9.208], [2.219, 2.569, 6.934], [7.271, 3.165, 5.822], [0.355, 2.214, 9.196], [5.834, 7.92, 9.193], [9.401, 7.14, 5.765], [5.075, 1.674, 8.087], [7.846, 10.422, 18.265], [9.209, 10.094, 22.394], [3.906, 7.278, 19.142], [0.39, 7.401, 19.217], [5.709, 8.631, 21.001], [7.803, 1.417, 15.404], [2.209, 0.854, 20.814], [2.21, 3.379, 21.003], [7.459, 0.888, 22.77], [5.673, 7.974, 14.888], [7.496, 7.184, 19.168], [0.601, 8.926, 15.55], [7.458, 7.512, 21.291], [3.957, 6.138, 22.762], [3.73, 3.572, 14.795], [9.181, 1.368, 18.621], [2.209, 10.096, 22.396], [3.96, 8.946, 22.822], [9.207, 0.848, 20.812], [2.31, 1.101, 18.587], [6.113, 1.518, 16.477], [7.407, 2.265, 19.136], [1.82, 1.686, 16.699], [7.294, 6.772, 14.648], [5.755, 1.013, 18.496], [3.959, 0.888, 22.766], [2.209, 8.629, 21.004], [3.984, 0.42, 17.399], [5.71, 6.105, 20.809], [2.27, 5.856, 18.684], [3.959, 2.263, 21.295], [9.209, 3.374, 21.006], [5.709, 4.848, 22.391], [7.456, 3.698, 22.821], [3.957, 7.514, 21.293], [7.281, 8.61, 17.719], [7.458, 8.946, 22.818], [3.955, 8.778, 17.635], [0.518, 2.028, 19.201], [0.46, 3.695, 22.821], [7.948, 3.16, 14.618], [5.71, 10.097, 22.394], [9.21, 8.625, 21.003], [0.456, 6.136, 22.771], [0.638, 8.534, 17.607], [4.013, 8.949, 15.613], [9.212, 6.098, 20.81], [0.375, 0.558, 15.73], [2.203, 6.102, 20.812], [3.96, 3.698, 22.821], [9.284, 1.891, 16.621], [9.317, 6.042, 18.643], [0.458, 7.509, 21.296], [9.204, 7.691, 17.182], [7.843, 4.963, 15.468], [2.21, 9.559, 18.451], [0.46, 8.945, 22.822], [7.458, 6.139, 22.762], [5.669, 7.426, 17.035], [2.208, 4.846, 22.394], [7.458, 2.261, 21.296], [0.454, 5.001, 18.35], [4.031, 2.014, 19.214], [0.459, 2.26, 21.295], [5.709, 3.38, 21.0], [9.656, 5.863, 14.798], [3.74, 4.724, 18.266], [7.967, 5.077, 17.47], [5.712, 0.854, 20.814], [9.209, 4.846, 22.395], [0.457, 0.886, 22.766], [5.605, 9.498, 18.561], [2.357, 7.537, 14.733], [9.196, 0.113, 14.65], [5.613, 5.706, 18.472], [5.99, 9.014, 13.156], [7.195, 9.192, 15.736], [10.444, 10.408, 17.637], [1.975, 0.566, 14.399], [8.999, 8.243, 14.756], [3.762, 1.571, 15.499], [2.208, 7.258, 17.097]]}, "structure_after_r2SCAN": {"cell_angstrom": [10.5, 10.5, 28.0], "elements": "O Si O O O O O O O O O O O Si Si Si O O Si Si O O O O Si Si O Si Si O Si O Si O O O O Si O Si Si O O O Si O O O O O Si O O O O O O O Si O Si O Si O O Si Si Si Si O O O O Hf O O O Hf O O O Hf O O Hf O O Hf Hf O O Hf O O O O Hf O O O O Hf Hf O Hf O Hf Hf O Hf O O O Hf O O Hf O O Hf O O O Hf Hf O Hf O O O O Hf Hf O O Hf O O O O O Hf O O Eu O Eu O O O O Eu Eu O", "tags": "1001100011101111001100100000111001101100011111010110100111100001110011001211212221112211222111111221212222212112122211212211211122122112211122211111111111", "positions_angstrom": [[4.448, 6.566, 14.699], [8.002, 7.991, 6.064], [7.133, 3.147, 7.434], [8.019, 6.438, 9.392], [1.237, 7.019, 10.562], [8.863, 3.274, 5.527], [6.727, 7.056, 5.677], [1.797, 2.548, 8.513], [10.2, 4.369, 12.638], [5.221, 4.991, 12.946], [3.476, 7.898, 9.934], [3.029, 1.208, 6.599], [6.03, 4.819, 15.618], [5.525, 10.347, 12.235], [9.666, 3.157, 11.742], [4.808, 4.961, 14.543], [7.755, 9.486, 5.402], [6.931, 1.698, 5.178], [4.866, 4.804, 11.394], [2.752, 10.537, 13.0], [6.109, 5.636, 7.81], [7.339, 0.576, 7.538], [8.044, 3.27, 11.718], [2.779, 5.827, 8.415], [5.842, 5.8, 6.222], [6.678, 1.872, 8.305], [9.803, 2.257, 7.982], [6.895, 0.259, 5.979], [4.639, 8.92, 9.495], [1.662, 5.962, 13.552], [0.12, 5.747, 13.359], [10.271, 7.116, 8.195], [10.006, 3.238, 6.664], [10.399, 3.319, 10.292], [5.337, 3.243, 11.134], [5.298, 10.439, 5.981], [3.376, 5.336, 10.918], [6.741, 2.427, 11.263], [10.113, 4.796, 7.11], [2.876, 5.554, 6.815], [8.895, 7.682, 8.853], [7.151, 1.887, 9.803], [5.854, 5.675, 10.476], [5.031, 9.925, 10.732], [0.083, 7.974, 11.231], [2.084, 0.761, 11.71], [8.03, 8.326, 7.648], [10.011, 7.121, 12.525], [1.516, 6.285, 6.23], [4.31, 0.588, 13.097], [0.51, 0.52, 11.435], [4.183, 9.732, 8.147], [6.596, 1.09, 12.185], [0.881, 2.665, 6.015], [4.234, 6.1, 6.092], [9.422, 8.426, 10.172], [2.758, 8.96, 12.952], [0.245, 9.477, 11.903], [2.69, 6.484, 9.944], [3.01, 3.944, 6.622], [10.464, 6.344, 6.771], [6.355, 4.455, 5.407], [4.367, 0.51, 7.185], [10.111, 1.645, 12.222], [0.29, 0.748, 9.85], [6.421, 6.419, 9.194], [2.219, 2.569, 6.934], [7.271, 3.165, 5.822], [0.354, 2.226, 9.187], [5.897, 7.958, 9.162], [9.401, 7.14, 5.765], [5.075, 1.674, 8.087], [8.018, 10.603, 18.1], [9.432, 10.216, 22.297], [4.1, 7.412, 19.055], [0.596, 7.545, 19.127], [5.932, 8.752, 20.904], [7.993, 1.548, 15.429], [2.432, 0.975, 20.717], [2.433, 3.5, 20.906], [7.683, 1.009, 22.673], [5.851, 8.118, 14.852], [7.722, 7.364, 19.087], [0.789, 9.107, 15.496], [7.681, 7.634, 21.194], [4.181, 6.26, 22.665], [3.802, 3.757, 14.807], [9.396, 1.498, 18.564], [2.433, 10.217, 22.299], [4.183, 9.068, 22.725], [9.43, 0.969, 20.714], [2.529, 1.23, 18.54], [6.274, 1.662, 16.434], [7.623, 2.392, 19.068], [2.013, 1.78, 16.658], [7.44, 6.888, 14.608], [5.966, 1.13, 18.436], [4.183, 1.01, 22.669], [2.433, 8.75, 20.906], [4.187, 0.528, 17.387], [5.933, 6.226, 20.712], [2.437, 6.021, 18.591], [4.182, 2.385, 21.198], [9.432, 3.495, 20.909], [5.932, 4.969, 22.294], [7.679, 3.819, 22.724], [4.181, 7.636, 21.196], [7.472, 8.761, 17.637], [7.681, 9.068, 22.72], [4.141, 8.918, 17.57], [0.734, 2.15, 19.121], [0.684, 3.816, 22.724], [8.081, 3.266, 14.592], [5.933, 10.218, 22.297], [9.434, 8.747, 20.906], [0.68, 6.258, 22.674], [0.824, 8.689, 17.525], [4.197, 9.107, 15.547], [9.436, 6.219, 20.713], [0.544, 0.724, 15.7], [2.427, 6.224, 20.715], [4.183, 3.819, 22.723], [9.501, 2.068, 16.585], [9.51, 6.209, 18.55], [0.682, 7.63, 21.199], [9.398, 7.842, 17.094], [7.99, 5.086, 15.41], [2.388, 9.7, 18.361], [0.683, 9.066, 22.725], [7.682, 6.26, 22.665], [5.868, 7.588, 16.955], [2.432, 4.968, 22.297], [7.681, 2.382, 21.199], [0.63, 5.178, 18.231], [4.25, 2.169, 19.13], [0.683, 2.382, 21.198], [5.932, 3.502, 20.903], [9.805, 5.921, 14.758], [3.86, 4.875, 18.112], [8.149, 5.247, 17.393], [5.935, 0.976, 20.717], [9.432, 4.967, 22.297], [0.68, 1.007, 22.669], [5.815, 9.62, 18.481], [2.492, 7.636, 14.649], [9.368, 0.289, 14.621], [5.813, 5.775, 18.357], [6.087, 9.121, 13.099], [7.363, 9.346, 15.651], [10.594, 10.534, 17.593], [2.071, 0.74, 14.308], [9.186, 8.404, 14.63], [3.948, 1.694, 15.442], [2.4, 7.423, 17.022]]}, "run_times": ["melt and quench of 2 cells with the learned potential PET-MAD, 64 runs (154 atoms): 1,886 to 5,614 s each on 4 vCPUs (AMD EPYC, Intel Xeon).", "r²SCAN relaxation in VASP, 127 runs (154 atoms): 874 to 3,984 s each on 16 vCPUs (AMD EPYC, Intel Xeon).", "HSE06 single point in VASP, 4 runs (154 atoms): 1,485 to 1,872 s each on 16 vCPUs (AMD EPYC, Intel Xeon)."]}